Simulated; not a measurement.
{"step": "Co(tmeda)Cl2* → Co(tmeda)Cl* + Cl*", "covered_by": "I*, 6 in the cell, or 3.8 a nm²", "abbreviations": {"tmeda": "tetramethylethylenediamine, C6H16N2"}, "face": "CoSi(100)", "about": "Part of a network of reactions for the thermal atomic layer deposition of CoSi on itself. The slab was cut from the crystal at rev-vdW-DF2's lattice (a = 4.419 Å), and is 7.5 Å thick, with its lowest 50% of atoms held and Co and Si outermost. In rev-vdW-DF2 it had the lowest surface energy, by only 1 to 3%, of 29 endings of 6 low-index faces that aren't polar, each in its smallest cell, at chemical potentials midway between those of the film's equilibria with its two neighbouring solids. In rev-vdW-DF2's tests of this slab with Cl, CO and an adatom, a finer k-mesh than the energies' moved an energy of adsorption by up to 0.008 eV (0.5%), a wider cell (where the site was the same) by 0.005 eV (0.3%), and more held layers by 0.01 eV (0.7%), where the percentages are of those energies' mean size. The clean slab has no moment in rev-vdW-DF2, but r²SCAN+rVV10 has a magnetic state that is 20 meV an atom lower, which isn't used.", "method": "Plane-wave PAW DFT in our DFT code. rev-vdW-DF2 made the structures and vibrations, from starts that learned potentials proposed, and r²SCAN+rVV10, optB88-vdW and RPBE are single points on those structures. optB88-vdW is close kin to rev-vdW-DF2, so their agreement shows little. RPBE has no dispersion, so it binds large fragments too weakly, to the slab and to each other. A star marks what is adsorbed. Energies are electronic, with no zero-point energy unless they say so. PET-MAD ran with D3 dispersion. The slab is Co64Si64, with its lowest 64 atoms held, in a cell of 1.56 nm² by 27.5 Å, with a dipole correction. Its k-mesh is 2×2 shifted for structures and 2×2 shifted for energies, which are extrapolated from a Gaussian smearing of 0.2 eV. Each energy had a search for lower electronic states. rev-vdW-DF2's also tested for a magnet, and the other methods have spin only where it found one. In a bond or a structure the slab's atoms are marked (s) and the layer's (l), and z is from the slab's highest atom under the layer alone. Atoms count as bonded within 1.22 times the sum of their covalent radii plus 0.1 Å, and hollows of different stacking aren't told apart. Wavenumbers are with the slab held still, so by the reduced mass the stretch of a bond to one of its atoms is too low, by up to about half where that atom is much the lighter. The layer is held still too, so the stretch of a heavy atom's bond to one of its light atoms can be several times too low. The layer's copies are spectators, and whatever the equation names is added to them. Every structure has that same count, which stay whole on the slab but are arranged anew, and its energy is taken against the layer alone, as its own search arranged it, which needn't be the lowest way. What is added can squeeze the spectators into the rest of a small cell, which can cost more than on a wide face at this coverage. Only a metal atom that is added, bare or in a complex, may bond to spectators, and not if one of its ligands is their like. Any other bond to one counts as another species, and so as another step. Whether such a layer would form, or last at a process's temperature, isn't tested here. Each reactant and product is at its lowest found, in a cell of its own with the whole layer. But Co(tmeda)Cl2* was sought by landing the free molecule, so a lower form may lie behind a barrier. A path may pass through such a form, and the values still count from the given one.", "the_layer_alone_in_rev-vdW-DF2": {"copies_by_their_bonds": {"I to 1 Co and 1 Si": 6}}, "search": "The learned potential PET-MAD began 18 scans and 40 guesses with the bonds half made, tried tops in 64 further arrangements of the spectators, and refined the lowest. A further search put DFT's top on the clean face among the spectators. DFT tried only the lowest few paths, and a lower one may exist. Moves between sites, of the spectators too, are taken to be faster than the step.", "known_errors": ["Against 15 barriers of small molecules on Ru, Rh, Ir and NiAl, derived from measurements (three are those of functionals that match molecular beams, one of them RPBE), the mean absolute error was 0.41 eV (46% of the mean size) in rev-vdW-DF2, 0.50 (55%) in r²SCAN+rVV10, 0.35 (39%) in optB88-vdW and 0.16 (18%) in RPBE. On average rev-vdW-DF2 put the 7 from the gas 0.56 eV (77%) too low, the 5 splittings on the surface 0.29 eV (31%) too low and the 3 recombinations 0.28 eV (22%) too high. In rev-vdW-DF2, 29 differences between them of over 0.2 eV (0.87 on average) were 58% off, and 86% had the right sign. So rev-vdW-DF2 missed our pass mark (0.2 eV and 25%, with differences under 50% off and 85% right in sign). RPBE met it. Trends between faces are barely tested. No measured case had a halogen, a precursor or a large ligand, or was on Mo or a silicide.", "In all 26 whole reactions that were checked against tabulated enthalpies (of metal halides, carbonyls and RuO₄), all four methods put the way from the gaseous precursor to the film too far uphill, by a mean 1.6 to 1.9 eV a molecule (47% to 57% of the mean size). Their spread doesn't show this error, and how it's shared among the steps is unknown.", "That check is of clean faces. Among spectators only two values were checked, water's binding among O on Ru and CO's barrier to burning among O on Rh (with 0.44 of a layer, against the measured 0.5), and the mean absolute error was 0.18 eV (20% of the mean size) in rev-vdW-DF2, 0.33 (37%) in r²SCAN+rVV10, 0.18 (21%) in optB88-vdW and 0.27 (30%) in RPBE. These are too few for a pass.", "A lower arrangement may exist. A fragment that is no step's reactant has seldom had such a start.", "Of 161 random states and tops on covered faces, a search twice as long from another seed found one lower by over 0.1 eV for 29 (18%), by 1.12 eV at most, and only a higher one for 25. It found one for 1 of the 2 that had none.", "In 14 random cases with no spin in the narrower cells, VASP's r²SCAN+rVV10 gave the saddles' heights over their two ends within 0.008 eV of this program's on average (1.0% of their mean size), and 0.04 eV at worst."], "outcome": "The top is a saddle that was converged on DFT's forces, with a negative curvature along its mode. DFT relaxations from its two sides gave the structures before and after it. Those could stop at 0.05 eV/Å, so either may be a shelf and no true minimum.", "top_above_the_reactants_eV": {"covered": {"rev-vdW-DF2": 0.38, "r²SCAN+rVV10": 0.53, "optB88-vdW": 0.41, "RPBE": 0.58, "range": "0.20 eV, 42% of their mean size (0.15 eV without RPBE)"}, "clean": {"rev-vdW-DF2": 0.14, "r²SCAN+rVV10": 0.18, "optB88-vdW": 0.13, "RPBE": 0.13}}, "top_above_the_free_molecule_eV": {"covered": {"rev-vdW-DF2": -2.17, "optB88-vdW": -2.28, "RPBE": 0.55, "range": "2.83 eV, 170% of their mean size (0.11 eV without RPBE)", "signs": "differ, but only by RPBE's"}, "clean": {"rev-vdW-DF2": -3.58, "optB88-vdW": -3.52, "RPBE": -1.01}}, "rise_of_the_top_from_the_clean_face_eV": {"rev-vdW-DF2": 1.41, "optB88-vdW": 1.24, "RPBE": 1.56, "range": "0.32 eV, 23% of their mean size (0.17 eV without RPBE)", "signs": "agree"}, "rates": {"about": "By transition-state theory, at kT/h over the highest in free energy of the top and the two sides, with no tunnelling, diffusion or count of equivalent paths. Where two fragments meet, a constant is per site, and is to be multiplied by both coverages. The adsorbate's atoms vibrate harmonically on a rigid slab, with imaginary modes and those under 50 cm⁻¹ raised to that, which understates the entropy of what is loosely bound. They leave out the layer's own vibrations and the entropy of its arrangements. The products apart have no energy here, so no rise to them is counted.", "°C": [200, 300, 400], "forward": {"rev-vdW-DF2_zero_point_change_to_the_top_eV": 0.0, "rev-vdW-DF2_prefactor_over_the_top_at_300_°C_per_s": "1.7e+12", "log10_rate_constant_per_s": {"rev-vdW-DF2": [8.1, 8.8, 9.3], "r²SCAN+rVV10": [6.6, 7.5, 8.2], "optB88-vdW": [7.8, 8.6, 9.1], "RPBE": [6.0, 7.1, 7.9], "range": [2.1, 1.7, 1.4], "range_without_RPBE": [1.5, 1.3, 1.1]}}, "from_the_gas": {"about": "Of an ideal gas that is trapped at every collision, and then either leaves or takes this step, on 15 sites a nm². It assumes a free way to where the path begins, which may be a ready hole in the layer, so the real chance may be orders of magnitude lower.", "collisions_per_site_and_s_at_10_Pa": [5100.0, 4700.0, 4300.0], "log10_chance_per_collision_if_the_way_in_is_free": {"rev-vdW-DF2": [0.0, 0.0, 0.0], "optB88-vdW": [0.0, 0.0, 0.0], "RPBE": [-14.9, -13.7, -12.8], "range": [14.9, 13.7, 12.8], "range_without_RPBE": [0.0, 0.0, 0.0]}}}, "in_rev-vdW-DF2": {"apart": {"Co(tmeda)Cl2*": "Co to 1 Si; Cl to 1 Co (×2)"}, "along_the_path": {"before": {"eV_against_the_top_on_the_structures_mesh": -0.26, "parting_Co1–Cl27_Å": 2.33, "bonded": "Co to 1 Si; Cl to 1 Co (×2)"}, "top": {"eV_against_the_top_on_the_structures_mesh": 0.0, "parting_Co1–Cl27_Å": 3.18, "bonded": "Co to 1 Co and 1 Si; Cl to 1 Co (×2)"}, "after": {"eV_against_the_top_on_the_structures_mesh": -0.31, "parting_Co1–Cl27_Å": 3.98, "bonded": "Co to 1 Co and 1 Si; Cl to 1 Co; Cl to 1 Co and 1 Si"}}, "at_the_top": {"bonds_to_the_slab_Å": {"Co1–Si(s)": [2.35], "Co1–Co(s)": [2.75], "Cl26–Co(s)": [2.21], "Cl27–Co(s)": [2.24]}, "own_bonds_Å": {"Co1–N6": 2.11, "C2–N6": 1.48, "N6–C7": 1.48, "N6–C11": 1.49, "C11–C14": 1.51, "Co1–N17": 2.22, "C14–N17": 1.48, "N17–C18": 1.47, "N17–C22": 1.48, "Co1–Cl26": 2.23}, "bader_charge_e": -0.21, "bader_charges_e": {"Co1": 0.68, "C2": 0.29, "N6": -0.94, "C7": 0.27, "C11": 0.3, "C14": 0.3, "N17": -0.95, "C18": 0.28, "C22": 0.29, "Cl26": -0.5, "Cl27": -0.57}, "work_function_eV": {"the_layer_alone": 5.19, "with_it": 4.33}, "moment_of_the_cell_μB": 2.11, "wavenumbers_cm-1": "74i 60 63 78 90 105 115 124 136 148 186 190 219 239 245 253 255 271 281 290 325 342 353 379 412 434 447 469 499 582 760 790 925 934 982 988 1005 1030 1048 1082 1086 1107 1146 1170 1194 1217 1231 1260 1271 1333 1366 1387 1388 1409 1415 1418 1427 1428 1434 1436 1441 1446 1448 1453 1469 2883 2891 2901 2915 2918 2938 2997 3008 3009 3010 3015 3025 3047 3052 3062 3075", "to_the_nearest_spectators_Å": ["H23–I(l) 2.76", "C18–I(l) 3.45", "C2–I(l) 3.53"], "structure_Å": "Co1 0.00 0.00 2.12; C2 -2.64 -0.56 3.31; H3 -2.63 0.50 3.57; H4 -3.02 -0.68 2.29; H5 -3.31 -1.11 4.00; N6 -1.26 -1.10 3.40; C7 -1.24 -2.54 3.05; H8 -1.59 -2.68 2.02; H9 -1.90 -3.11 3.73; H10 -0.22 -2.92 3.13; C11 -0.79 -0.96 4.81; H12 -1.09 -1.85 5.39; H13 -1.31 -0.10 5.26; C14 0.70 -0.76 4.85; H15 1.05 -0.61 5.90; H16 1.23 -1.63 4.44; N17 1.05 0.42 4.03; C18 2.52 0.51 3.88; H19 2.89 -0.40 3.40; H20 3.00 0.64 4.86; H21 2.76 1.38 3.25; C22 0.59 1.65 4.71; H23 0.90 2.52 4.12; H24 -0.50 1.68 4.80; H25 1.05 1.71 5.71; Cl26 -0.98 2.00 2.08; Cl27 2.09 -2.39 2.18; Si(s) -0.36 -0.99 0.03; Co(s) -1.33 1.21 0.05; Co(s) 1.80 -2.04 -0.01; I(l) 2.22 4.23 2.40; I(l) 5.59 0.37 2.32; I(l) -4.63 -3.27 2.24"}}, "notes": ["Co(tmeda)Cl2* is bound differently on the clean face (Co to 2 Co and 2 Si; N to 1 Co; Cl to 1 Co (×2)), so the two faces' values are of unlike states.", "The two faces' tops are bound in unlike ways, so their difference includes a change of path.", "Where a top lies below the reactants or the products, the barrier is only the rise to the higher of those."], "doubts": ["The barrier to getting through the layer from the gas has no estimate here, and may be what limits this step.", "Some of these results are doubtful; see the notes after them."], "notes_on_the_results": {"doubts": ["Co(tmeda)Cl2* has a moment, but r²SCAN+rVV10 would make the whole slab a magnet. So that method ran without spin, and its energy includes rev-vdW-DF2's change with spin, of -0.37 eV.", "Co(tmeda)Cl2* on the clean face has a moment, but r²SCAN+rVV10 would make the whole slab a magnet. So that method ran without spin, and its energy includes rev-vdW-DF2's change with spin, of -0.00 eV.", "The top has a moment, but r²SCAN+rVV10 would make the whole slab a magnet. So that method ran without spin, and its energy includes rev-vdW-DF2's change with spin, of -0.45 eV."]}, "run_times": ["a search for a fragment's layers with the learned potential PET-MAD (144 atoms): 2,284 s on 16 vCPUs (AMD EPYC).", "anneals by molecular dynamics, and relaxations with a learned potential, and not DFT (134 atoms): 41 s on one shared H100.", "relaxations with a learned potential, and not DFT (134 atoms): 2 s on one shared H100.", "rev-vdW-DF2 relaxation of a slab in our DFT code, 5 runs (134 atoms): 81 to 156 s each on 16 vCPUs (AMD EPYC, Intel Xeon).", "rev-vdW-DF2 single point on a slab in our DFT code, with a search for lower electronic states, 5 runs (134 to 161 atoms): 47 to 4,796 s each on 16 vCPUs (AMD EPYC, Intel Xeon).", "a search for a fragment's poses with the learned potential PET-MAD (155 atoms): 836 s on 16 vCPUs (AMD EPYC).", "a search for a step's saddles with the learned potential PET-MAD, 3 runs (155 to 161 atoms): 887 to 1,461 s each on 16 vCPUs (AMD EPYC, Intel Xeon).", "a search for a fragment's poses among spectators with the learned potential PET-MAD (161 atoms): 2,022 s on 16 vCPUs (Intel Xeon).", "rev-vdW-DF2 search for a saddle and its ends in our DFT code, with the learned potential PET-MAD choosing the steps (161 atoms): 5,741 s on 16 vCPUs (Intel Xeon).", "r²SCAN+rVV10 single point on a slab in our DFT code, with a search for lower electronic states, 2 runs (134 to 161 atoms): 298 to 503 s each on 16 vCPUs (AMD EPYC, Intel Xeon).", "optB88-vdW single point on a slab in our DFT code, with a search for lower electronic states, 2 runs (134 to 161 atoms): 77 to 1,084 s each on 16 vCPUs (AMD EPYC).", "RPBE single point on a slab in our DFT code, with a search for lower electronic states, 2 runs (134 to 161 atoms): 64 to 1,567 s each on 16 vCPUs (AMD EPYC, Intel Xeon).", "rev-vdW-DF2 force constants of an adsorbate by finite differences in our DFT code, 5 runs (161 atoms): 1,595 to 3,448 s each on 16 vCPUs (AMD EPYC, Intel Xeon)."]}